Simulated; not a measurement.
{"material": "Hf0.5Zr0.5O2 with Lu on 6.25% of the cation sites and Ta on 6.25% of the cation sites, stress-free", "series": ["Hf0.5Zr0.5O2 with 2 X on cation sites and 2 Ta on cation sites, in a cell of 32 formula units, stress-free: the element X changes", "Hf0.5Zr0.5O2 with n Lu on cation sites and n Ta on cation sites, in a cell of 32 formula units, stress-free: the number n changes", "Fluorite oxides with 2 Lu on cation sites and 2 Ta on cation sites, in a cell of 32 formula units, stress-free: the host changes"], "method": "Plane-wave PAW DFT in our DFT code, with static nuclei, in a neutral periodic cell of 32 formula units, Hf14Zr14Lu2Ta2O64. Structures were searched with the learned potential PET-MAD, which also proposed the steps, and relaxed on r²SCAN+rVV10's forces at the k-point (¼, ¼, ¼). Values in r²SCAN, PBEsol and LDA are each relaxed again in that functional, on its own lattice, and HSE06's are single points on the r²SCAN+rVV10 structures. Energies, gaps and charges are taken on four k-points that include Γ, after a search for lower electronic states, which also tries spin in the main method, and in the others if the gap is narrow. A gap is between the last filled and the first empty level there, a defect's included. The smooth cutoff is centred at 570 eV, or 510 eV in HSE06. The cell's edges are free and its angles held, but for the monoclinic phase's own. The polar phase's long axis is a, its polar and spacer layers alternate along b, and its polar axis is c. Space groups are those of the pure oxides. Each phase was tested for a plateau by relaxing its atoms further, towards 0.001 eV/Å, and then its cell if they moved, and any fall of over 0.5 meV per formula unit was kept. The cations are in one fixed quasi-random arrangement. Coordinations are Hoppe's effective ones, with their weighted bond lengths. The search for the tetragonal phase leans against forms in which Hf and Zr lose their eighth bond, and of two searches for a sevenfold phase, one that keeps it whole is preferred to one that half collapses. Two cells' levels are lined up by the mean electrostatic potential at their O atoms. There is no vibrational, surface or interface energy.", "known_errors": ["The checks against measurements give mean differences, for r²SCAN+rVV10 unless another method is named. Our marks were set beforehand. A value's is in brackets, and changes between compositions or stresses have to be within 50% of their size, with 80% going the right way.", "The polar phase's lattice constants, against measured ones of HfO2 with Ce, Y or Zr and of ZrO2: 0.6% off on 16 values (mark 1%). This met our marks.", "The HSE06 gap, against a film of Hf0.5Zr0.5O2: 6% too high on 1 value (mark 10%). This met our marks.", "The tetragonal phase's energy over the monoclinic's at 0 K, against the heats of that change in hot HfO2 and ZrO2: 28% too high on 2 values (mark 30%); the change is 98% off. This missed our marks.", "Whether the dopants with which one lab found a high remanent polarisation (Y, La, Sr, Ba, Nd, Sm and Er) favour polar over monoclinic HfO2, at 6.25%, more than those with a low one (Al, Ga, In, Mg, Co and Ni): 42 of 42 pairs go the right way. This met our marks. The order within either group wasn't tested.", "Which way HfO2's phases move with more Y, Sr, Ba, Mg or Ce, against experiment: 5 of 6 go the right way. This met our marks. The wrong one is Mg's.", "Other dopants weren't checked, nor the effects of vacancies or strain.", "VASP's r²SCAN+rVV10 differs by 6% on 23 energies (of 36 meV per formula unit on average).", "In undoped crystals, on 33 energies (of 47 meV per formula unit on average), the differences from the RPA are 6% for r²SCAN+rVV10, 33% for r²SCAN, 13% for PBEsol, 35% for LDA and 50% for HSE06.", "A doped cell's stress-free phases are searched twice, the second time harder. So a lower form may remain.", "Another quasi-random arrangement of the dopants changed 84 energies between phases by 24% on average, and 28 meV per formula unit at most."], "doubts": ["Some of these results are doubtful; see the notes after them."], "energy_over_the_polar_phase_meV_per_formula_unit": {"monoclinic (P2₁/c)": {"r²SCAN+rVV10": -35.4, "r²SCAN": -52.1, "PBEsol": -53.1, "LDA": -41.1, "HSE06": -61.5, "methods_agree_on_the_sign": "yes"}, "antipolar orthorhombic (Pbca)": {"r²SCAN+rVV10": -17.0, "r²SCAN": -13.1, "PBEsol": -14.1, "LDA": -16.1, "HSE06": -10.5, "methods_agree_on_the_sign": "yes"}, "tetragonal (P4₂/nmc)": {"r²SCAN+rVV10": 45.1, "r²SCAN": 46.0, "PBEsol": 43.5, "LDA": 33.5, "HSE06": 44.1, "methods_agree_on_the_sign": "yes"}, "non-polar orthorhombic (Pbcn)": {"r²SCAN+rVV10": 79.6, "r²SCAN": 37.2, "PBEsol": 76.4, "HSE06": 9.9, "methods_agree_on_the_sign": "yes among these, but there is no value in LDA"}}, "lowest_of_these": {"r²SCAN+rVV10": "monoclinic", "r²SCAN": "monoclinic", "PBEsol": "monoclinic", "LDA": "monoclinic", "HSE06": "monoclinic"}, "r²SCAN+rVV10_over_the_polar_phase_in_two_other_quasi_random_arrangements_searched_once_meV_per_formula_unit": [{"monoclinic": -38.4, "antipolar": -17.2, "tetragonal": 37.2, "Pbcn": 71.9}, {"monoclinic": -35.4, "antipolar": -17.3, "Pbcn": 73.7}], "changes": {"from": "Hf0.5Zr0.5O2, stress-free", "the monoclinic (P2₁/c) phase's energy over the polar phase's, in meV per formula unit": {"r²SCAN+rVV10": 3.5, "r²SCAN": 3.6, "PBEsol": 3.3, "LDA": 3.1, "HSE06": 4.1, "methods_agree_on_the_sign": "yes"}, "the antipolar orthorhombic (Pbca) phase's energy over the polar phase's, in meV per formula unit": {"r²SCAN+rVV10": -0.2, "r²SCAN": -0.1, "PBEsol": -0.1, "LDA": -0.2, "HSE06": 0.0, "methods_agree_on_the_sign": "too close to tell"}, "the tetragonal (P4₂/nmc) phase's energy over the polar phase's, in meV per formula unit": {"r²SCAN+rVV10": -8.8, "r²SCAN": -10.4, "PBEsol": -7.0, "LDA": -5.7, "HSE06": -10.1, "methods_agree_on_the_sign": "yes"}, "the non-polar orthorhombic (Pbcn) phase's energy over the polar phase's, in meV per formula unit": {"r²SCAN+rVV10": -8.7, "r²SCAN": -9.3, "PBEsol": -9.1, "HSE06": -9.6, "methods_agree_on_the_sign": "yes among these, but there is no value in LDA"}, "the polar phase's gap, in eV": {"r²SCAN+rVV10": -0.4, "r²SCAN": -0.4, "PBEsol": -0.35, "LDA": -0.38, "HSE06": -0.39, "methods_agree_on_the_sign": "yes"}, "the polar phase's last filled and first empty levels, in eV": {"HSE06": [0.03, -0.35]}}, "phases": {"polar orthorhombic (Pca2₁)": {"search": "PET-MAD relaxed 51 starts, of which 51 kept this phase, and r²SCAN+rVV10 refined 2.", "r²SCAN+rVV10": {"a_b_c_A": [5.25, 5.042, 5.065], "volume_per_cation_site_A3": 33.52, "by_element": {"Lu": {"coordination": 6.8, "bond_A": 2.226, "bader_charge_e": 2.22}, "Hf": {"coordination": 6.7, "bond_A": 2.132, "bader_charge_e": 2.73}, "Zr": {"coordination": 6.8, "bond_A": 2.145, "bader_charge_e": 2.69}, "Ta": {"coordination": 6.6, "bond_A": 2.046, "bader_charge_e": 3.04}, "O": {"coordination": 3.4, "bond_A": 2.134, "bader_charge_e": -1.35}}, "mean_anion_shifts_from_fluorite_A": {"tetragonal_along_a": 0.353, "polar_along_c": 0.287, "antipolar_along_c": 0.282}, "rms_shift_from_the_pure_phase_A": 0.06}, "r²SCAN": {"a_b_c_A": [5.267, 5.053, 5.081]}, "PBEsol": {"a_b_c_A": [5.243, 5.036, 5.06]}, "LDA": {"a_b_c_A": [5.197, 4.998, 5.017]}, "gap_eV": {"r²SCAN+rVV10": 4.18, "r²SCAN": 4.18, "PBEsol": 3.68, "LDA": 3.67, "HSE06": 5.33}}, "monoclinic (P2₁/c)": {"search": "PET-MAD relaxed 51 starts, of which 51 kept this phase, and r²SCAN+rVV10 refined 2.", "r²SCAN+rVV10": {"a_b_c_A": [5.274, 5.111, 5.208], "angles_deg": [90.0, 90.0, 99.2], "volume_per_cation_site_A3": 34.65, "by_element": {"Lu": {"coordination": 6.7, "bond_A": 2.218, "bader_charge_e": 2.21}, "Hf": {"coordination": 6.7, "bond_A": 2.127, "bader_charge_e": 2.72}, "Zr": {"coordination": 6.7, "bond_A": 2.14, "bader_charge_e": 2.68}, "Ta": {"coordination": 6.6, "bond_A": 2.045, "bader_charge_e": 3.04}, "O": {"coordination": 3.4, "bond_A": 2.131, "bader_charge_e": -1.35}}}, "r²SCAN": {"a_b_c_A": [5.314, 5.136, 5.203], "angles_deg": [90.0, 90.0, 99.4]}, "PBEsol": {"a_b_c_A": [5.284, 5.115, 5.194], "angles_deg": [90.0, 90.0, 99.6]}, "LDA": {"a_b_c_A": [5.227, 5.069, 5.161], "angles_deg": [90.0, 90.0, 99.5]}, "gap_eV": {"r²SCAN+rVV10": 4.03, "r²SCAN": 4.02, "PBEsol": 3.5, "LDA": 3.5, "HSE06": 5.14}, "last_filled_and_first_empty_levels'_shifts_from_the_polar_phase_eV": {"HSE06": [0.02, -0.17]}}, "antipolar orthorhombic (Pbca)": {"search": "PET-MAD relaxed 51 starts, of which 51 kept this phase, and r²SCAN+rVV10 refined 2.", "r²SCAN+rVV10": {"a_b_c_A": [5.238, 5.013, 5.069], "volume_per_cation_site_A3": 33.27, "by_element": {"Lu": {"coordination": 6.8, "bond_A": 2.229, "bader_charge_e": 2.22}, "Hf": {"coordination": 6.8, "bond_A": 2.135, "bader_charge_e": 2.73}, "Zr": {"coordination": 6.8, "bond_A": 2.147, "bader_charge_e": 2.69}, "Ta": {"coordination": 6.8, "bond_A": 2.052, "bader_charge_e": 3.04}, "O": {"coordination": 3.4, "bond_A": 2.135, "bader_charge_e": -1.35}}}, "r²SCAN": {"a_b_c_A": [5.248, 5.027, 5.084]}, "PBEsol": {"a_b_c_A": [5.232, 5.008, 5.063]}, "LDA": {"a_b_c_A": [5.192, 4.969, 5.019]}, "gap_eV": {"r²SCAN+rVV10": 4.17, "r²SCAN": 4.17, "PBEsol": 3.67, "LDA": 3.66, "HSE06": 5.34}, "last_filled_and_first_empty_levels'_shifts_from_the_polar_phase_eV": {"HSE06": [-0.12, -0.12]}}, "tetragonal (P4₂/nmc)": {"search": "PET-MAD relaxed 59 starts, of which 59 kept this phase, and r²SCAN+rVV10 refined 5.", "r²SCAN+rVV10": {"a_b_c_A": [5.192, 5.075, 5.068], "volume_per_cation_site_A3": 33.39, "by_element": {"Lu": {"coordination": 7.6, "bond_A": 2.275, "bader_charge_e": 2.24}, "Hf": {"coordination": 6.5, "bond_A": 2.133, "bader_charge_e": 2.74}, "Zr": {"coordination": 6.7, "bond_A": 2.154, "bader_charge_e": 2.7}, "Ta": {"coordination": 4.9, "bond_A": 1.958, "bader_charge_e": 3.01}, "O": {"coordination": 3.2, "bond_A": 2.137, "bader_charge_e": -1.35}}, "rms_shift_from_the_pure_phase_A": 0.12, "share_of_Hf_and_Zr_with_eight_bonds_of_those_that_vacancies_allow": 1}, "r²SCAN": {"a_b_c_A": [5.222, 5.086, 5.081]}, "PBEsol": {"a_b_c_A": [5.176, 5.07, 5.061]}, "LDA": {"a_b_c_A": [5.102, 5.032, 5.02]}, "gap_eV": {"r²SCAN+rVV10": 4.19, "r²SCAN": 4.28, "PBEsol": 3.7, "LDA": 3.53, "HSE06": 5.48}, "last_filled_and_first_empty_levels'_shifts_from_the_polar_phase_eV": {"HSE06": [-0.12, 0.03]}}, "non-polar orthorhombic (Pbcn)": {"search": "PET-MAD relaxed 51 starts, of which 51 kept this phase, and r²SCAN+rVV10 refined 2.", "r²SCAN+rVV10": {"a_b_c_A": [5.706, 4.946, 5.209], "volume_per_cation_site_A3": 36.75, "by_element": {"Lu": {"coordination": 5.9, "bond_A": 2.186, "bader_charge_e": 2.23}, "Hf": {"coordination": 5.8, "bond_A": 2.08, "bader_charge_e": 2.73}, "Zr": {"coordination": 5.8, "bond_A": 2.095, "bader_charge_e": 2.7}, "Ta": {"coordination": 5.7, "bond_A": 1.986, "bader_charge_e": 3.05}, "O": {"coordination": 2.9, "bond_A": 2.083, "bader_charge_e": -1.35}}}, "r²SCAN": {"a_b_c_A": [5.742, 4.944, 5.231]}, "PBEsol": {"a_b_c_A": [5.709, 4.942, 5.204]}, "gap_eV": {"r²SCAN+rVV10": 4.61, "r²SCAN": 4.61, "PBEsol": 4.13, "HSE06": 5.82}, "last_filled_and_first_empty_levels'_shifts_from_the_polar_phase_eV": {"HSE06": [-0.37, 0.12]}}}, "r²SCAN+rVV10_structure_of_the_polar_phase": {"cell_A": [[10.501, 0.0, 0.0], [0.0, 10.083, 0.0], [0.0, 0.0, 10.131]], "fractional_positions": {"Lu": "0.0142 0.0089 0.0006; 0.5152 0.5052 0.5002", "Hf": "0.0172 0.0092 0.5001; 0.9849 0.2398 0.7491; 0.0156 0.5087 0.5003; 0.9835 0.7425 0.2529; 0.2676 0.2402 0.4975; 0.2655 0.7417 0.5013; 0.4853 0.2425 0.2525; 0.4843 0.2404 0.7507; 0.5165 0.5079 0.0002; 0.4853 0.7399 0.2498; 0.7359 0.0097 0.7527; 0.7664 0.2423 0.0012; 0.7670 0.2407 0.5015; 0.7675 0.7428 0.9999", "Zr": "0.9846 0.2415 0.2512; 0.0135 0.5086 0.0000; 0.9817 0.7424 0.7509; 0.2341 0.0082 0.2483; 0.2339 0.0101 0.7492; 0.2640 0.2407 0.9971; 0.2341 0.5075 0.7505; 0.2666 0.7431 0.9975; 0.5160 0.0091 0.0010; 0.5147 0.0079 0.4975; 0.7354 0.0104 0.2492; 0.7341 0.5098 0.2505; 0.7331 0.5067 0.7496; 0.7646 0.7416 0.4996", "Ta": "0.2332 0.5101 0.2494; 0.4846 0.7398 0.7481", "O": "0.1354 0.1505 0.1290; 0.1186 0.1440 0.3766; 0.1325 0.1451 0.6233; 0.1227 0.1512 0.8708; 0.0700 0.4173 0.1884; 0.1871 0.4131 0.4230; 0.0670 0.4094 0.6788; 0.1851 0.4137 0.9331; 0.1406 0.6409 0.1300; 0.1170 0.6429 0.3742; 0.1349 0.6428 0.6238; 0.1156 0.6439 0.8766; 0.0708 0.9064 0.1888; 0.1858 0.9100 0.4351; 0.0678 0.9093 0.6790; 0.1900 0.9086 0.9265; 0.3838 0.1135 0.1256; 0.3674 0.1000 0.3748; 0.3834 0.1059 0.6246; 0.3689 0.1048 0.8751; 0.3131 0.3518 0.1863; 0.4313 0.3292 0.4281; 0.3177 0.3415 0.6765; 0.4322 0.3413 0.9299; 0.3811 0.6004 0.1276; 0.3566 0.6062 0.3697; 0.3854 0.6145 0.6308; 0.3702 0.6083 0.8736; 0.3230 0.8428 0.1737; 0.4348 0.8351 0.4307; 0.3222 0.8379 0.6838; 0.4401 0.8366 0.9215; 0.6331 0.1466 0.1254; 0.6169 0.1450 0.3749; 0.6337 0.1396 0.6264; 0.6157 0.1461 0.8762; 0.5648 0.4101 0.1803; 0.6895 0.4062 0.4268; 0.5692 0.4067 0.6893; 0.6841 0.4136 0.9357; 0.6311 0.6452 0.1224; 0.6203 0.6499 0.3722; 0.6297 0.6521 0.6319; 0.6113 0.6491 0.8728; 0.5664 0.9103 0.1827; 0.6843 0.9132 0.4348; 0.5627 0.9020 0.6877; 0.6860 0.9137 0.9340; 0.8786 0.1109 0.1288; 0.8683 0.1063 0.3773; 0.8850 0.1033 0.6258; 0.8624 0.1116 0.8719; 0.8211 0.3458 0.1769; 0.9369 0.3382 0.4343; 0.8174 0.3383 0.6803; 0.9364 0.3391 0.9307; 0.8857 0.6103 0.1254; 0.8693 0.6044 0.3760; 0.8823 0.6045 0.6244; 0.8633 0.6021 0.8763; 0.8172 0.8405 0.1803; 0.9339 0.8399 0.4309; 0.8149 0.8417 0.6809; 0.9304 0.8324 0.9269"}}, "notes_on_the_results": {"doubts": ["In LDA, the Pbcn phase relaxed to a structure nearer to the polar phase. It ended 0.06 Å rms from the pure polar phase, with 0 atoms over 0.7 Å from its sites, and 2% of the way to another variant of it."]}, "run_times": ["one phase's search with PET-MAD, and its r²SCAN+rVV10 relaxations in our DFT code, 20 runs (96 atoms): 102 to 1,011 s each on 8 vCPUs (AMD EPYC, Intel Xeon).", "tighter r²SCAN+rVV10 relaxations of the phases in our DFT code, 14 runs (96 atoms): 56 to 298 s each on 8 vCPUs (AMD EPYC, Intel Xeon).", "r²SCAN+rVV10 single points in our DFT code, with a search for lower electronic states and Bader charges (96 atoms): 687 s on 16 vCPUs (AMD EPYC).", "the phases, bands and saddle relaxed again in r²SCAN, in our DFT code, with steps from PET-MAD (96 atoms): 2,063 s on 8 vCPUs (AMD EPYC).", "tighter r²SCAN relaxations of the phases in our DFT code (96 atoms): 357 s on 8 vCPUs (AMD EPYC).", "r²SCAN single points in our DFT code, with a search for lower electronic states (96 atoms): 944 s on 16 vCPUs (Intel Xeon Platinum 8124M).", "the phases, bands and saddle relaxed again in PBEsol, in our DFT code, with steps from PET-MAD (96 atoms): 3,448 s on 8 vCPUs (Intel Xeon).", "tighter PBEsol relaxations of the phases in our DFT code (96 atoms): 245 s on 8 vCPUs (AMD EPYC).", "PBEsol single points in our DFT code, with a search for lower electronic states (96 atoms): 101 s on 16 vCPUs (AMD EPYC).", "the phases, bands and saddle relaxed again in LDA, in our DFT code, with steps from PET-MAD (96 atoms): 3,658 s on 8 vCPUs (Intel Xeon).", "tighter LDA relaxations of the phases in our DFT code (96 atoms): 163 s on 8 vCPUs (AMD EPYC).", "LDA single points in our DFT code, with a search for lower electronic states (96 atoms): 151 s on 16 vCPUs (Intel Xeon).", "HSE06 single points in our DFT code, with a search for lower electronic states, 2 runs (96 atoms): 80 to 90 s each on one H100.", "r²SCAN+rVV10 single points in our DFT code, with a search for lower electronic states, 3 runs (96 atoms): 137 to 317 s each on 16 vCPUs (AMD EPYC, Intel Xeon, Intel Xeon 6975P-C)."]}